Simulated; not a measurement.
{"formula": "HfTa3C4", "space_group": "Pm-3m", "property": "electric field gradients and quadrupole couplings", "method": {"name": "r²SCAN", "program": "dft", "known_error": "In our tests on 74 crystals, 83 quadrupole couplings of various elements lay typically 10% from the measured ones, and within 25% four times in five, though small ones can be far off."}, "notes": ["The gradients are for atoms at rest. Vzz is the tensor's principal value of largest size. A coupling is the size of eQVzz/h, for the isotope's tabulated quadrupole moment Q (Stone, IAEA, INDC(NDS)-0833, 2021). A site's number counts its element's sites in the structure's order.", "Spin–orbit coupling is left out, which can move the gradients at and beside Hf and Ta. In our tests it moved some heavy elements' by next to nothing, and Bi's in Bi₂Se₃ by over half."], "caution": "Some of these results are doubtful; see the notes after them.", "values": {"sites": {"Hf": {"Vzz_1e21_V_per_m2": 0.0}, "Ta": {"Vzz_1e21_V_per_m2": 5.03, "asymmetry": 0.0, "Vzz_axis": "along ⟨100⟩ (towards a neighbouring C)", "isotope": "181Ta", "quadrupole_coupling_size_MHz": 385, "highest_NQR_line_MHz": 82.6}, "C1": {"Vzz_1e21_V_per_m2": 0.0}, "C2": {"Vzz_1e21_V_per_m2": -0.16, "asymmetry": 0.0}}}, "structure": {"cell": {"a": 4.5}, "sites": [["Hf", "1a", 0, 0, 0], ["Ta", "3c", 0, 0.5, 0.5], ["C", "1b", 0.5, 0.5, 0.5], ["C", "3d", 0.5, 0, 0]], "relaxed_in": "r²SCAN", "starting_structure": "a calculated one from the Alexandria database"}, "ground_state": {"method": "r²SCAN", "program": "dft", "energy_above_hull_meV_per_atom": 11, "magnetic_order": "none"}, "notes_on_the_results": {"notes": ["At Ta, a coarser mesh of k-points changes the gradient by 6%.", "Among the atoms of Ta, Vzz lies along 3 different directions.", "By Löwdin's projections, Ta's d orbitals hold 3.68 electrons, and dxy + dx²−y² − (dxz + dyz)/2 − dz² is +0.02, with z along the axis of Vzz. These counts move charge from anions to cations, so they compare only between sites with like neighbours, and to about 0.03 electron. A positive imbalance makes Vzz more positive, but uneven p orbitals, which aren't counted, often outweigh it.", "At C2, a coarser mesh of k-points may change the gradient by up to a quarter, or by 0.04 × 10²¹ V/m² where it is small."]}, "run_times": {"this_property": ["r²SCAN single point with electric field gradients, 2 runs (8 atoms): 10 s (2,048 k-points) and 16 s (4,394 k-points) on 4 vCPUs (AMD EPYC).", "r²SCAN single point (8 atoms, 11×11×11 k-mesh): 9 s on 4 vCPUs (AMD EPYC).", "Together these used 2.3 vCPU-minutes."]}}